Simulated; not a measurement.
{"formula": "CoRh4", "space_group": "R-3m", "property": "relaxed structure and formation energy", "method": {"name": "r²SCAN", "program": "dft", "known_error": "On magnetic metals in our tests, it missed measured formation enthalpies by 0.08 eV per atom and volumes by 2% on average. Its competing phases and elements may have used any of our builds. Put on one zero, their energies agreed within 0.13 meV per atom in nine of ten, but about one magnetic run in fifty ended in another state."}, "notes": ["A learned potential took the relaxation's first steps, and DFT finished it. No distortion of lower symmetry was looked for, except any that an order of spins or orbitals brings, so the crystal may be unstable against one.", "The hull is built from a list of measured and predicted phases of these elements, in the same method. Most of those were relaxed by a learned potential and then loosely by DFT, which in a few left the potential's cell as it was.", "In our tests the cohesive energies of 22 transition metals missed by 0.4 eV per atom on average, and a compound carries its elements' errors in proportion.", "The states at the Fermi level are averaged over about 0.1 eV.", "A label such as Rh1 counts that element's sites, in the structure's order.", "The formation energy is relative to ferromagnetic fcc Co (lower in r²SCAN than its usual form) and fcc Rh.", "Our list of phases has no other structure of this formula, so none was compared.", "r²SCAN puts the magnetic metals Cr, Fe and Co too low in energy beside many of their compounds, so one that has been made can seem unstable, most of all where that element is among its competing phases. In our tests, the formation energies of CoSb, Co₂P, Zr₂Co, HfCo₂, FeGe, FeSi and Cr₃Si lay about 0.1 to 0.2 eV per atom above measured ones, but those of Pt's alloys with Cr or Fe (CrPt₃, FePt, FePt₃ and Fe₃Pt) lay about as far below.", "r²SCAN can give a metal moments that are too large, or that the real one lacks, and can choose the wrong order."], "caution": "Some of these results are doubtful; see the notes after them.", "structure": {"cell": {"a": 2.668, "c": 32.337}, "sites": [["Co", "3a", 0, 0, 0], ["Rh", "6c", 0, 0, 0.2004], ["Rh", "6c", 0, 0, 0.3971]], "relaxed_in": "r²SCAN", "before_relaxation": {"source": "a calculated one from the Alexandria database", "space_group": "R-3m", "cell": {"a": 2.691, "c": 32.644}, "sites": [["Co", "3a", 0, 0, 0], ["Rh", "6c", 0, 0, 0.2006], ["Rh", "6c", 0, 0, 0.3969]]}}, "values": {"formation_energy_eV_per_atom": 0.031, "energy_above_hull_meV_per_atom": 42, "cohesive_energy_eV_per_atom": 5.27, "band_gap_eV": 0.0, "states_at_fermi_level_per_eV_per_atom": 1.2, "unenhanced_sommerfeld_coefficient_mJ_per_K2_per_mol_of_atoms": 2.83, "density_g_per_cm3": 11.76, "volume_Å3_per_atom": 13.29, "magnetic_order": "ferromagnetic", "kind_of_order_is_decided_in_this_method": false, "net_moment_μB_per_formula_unit": 2.43, "dimensions_of_bonding": 3, "is_polar": false, "nearest_neighbours_Å": {"Co–Rh": 2.57, "Rh–Rh": 2.67}, "neighbours": {"Co": "6 Rh at 2.57 Å and 6 Co at 2.67 Å [cuboctahedron]", "Rh1": "12 Rh (9 at 2.67 and 3 at 2.72 Å) [cuboctahedron]", "Rh2": "3 Co at 2.57 Å and 9 Rh (6 at 2.67 and 3 at 2.72 Å) [cuboctahedron]"}, "lowest_mixture_of_other_formulas": [{"formula": "Rh", "share_of_atoms": 0.629}, {"formula": "Co7Rh6", "space_group": "R-3m", "share_of_atoms": 0.371, "formation_energy_eV_per_atom": -0.029, "structure_is_from": "our own calculations"}], "energy_above_that_mixture_meV_per_atom": 42}, "notes_on_the_results": {"notes": ["The relaxed crystal is itself among the listed phases, one from Alexandria.", "The magnetic order is undecided, since the lowest states are too close to rank with confidence."]}, "run_times": {"relaxation_and_ground_state": ["The learned potential PET-OMat, first guess at the structure, which DFT may not use (5 atoms): 9 s on 4 vCPUs (AMD EPYC).", "r²SCAN single point, 16 runs: from 7 s (5 atoms, 722 k-points, spin-polarised, light settings) to 96 s (20 atoms, 352 k-points, spin-polarised) on 4 vCPUs, summing to 8.9 min.", "r²SCAN single point, 3 runs (spin-polarised, light settings): from 23 s (10 atoms, 392 k-points) to 50 s (20 atoms, 400 k-points) on 16 vCPUs, summing to 1.7 min.", "r²SCAN relaxation, 2 runs (spin-polarised, 5 steps): 14 s (5 atoms, 675 k-points) and 81 s (10 atoms, 800 k-points) on 4 vCPUs.", "r²SCAN relaxation, 3 runs (20 atoms, spin-polarised): from 33 s (400 k-points, 4 steps) to 2.1 min (352 k-points, 4 steps) on 16 vCPUs (AMD EPYC), summing to 3.4 min.", "r²SCAN single point with band energies (5 atoms, 1,600 k-points, bands at 315 k-points, spin-polarised): 92 s on 4 vCPUs (Intel Xeon Platinum 8259CL).", "Together these used 2.2 vCPU-hours."]}}